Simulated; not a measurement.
{"material": "amorphous SiO₂/largely crystalline HfO₂ with an oxide layer of 75% V and 25% Ti", "family": "dipole layers between amorphous silica and largely crystalline hafnia", "design": {"dopant": "V", "codopant": "Ti", "share": 25}, "added_cations_1e14_per_cm2": {"Ti": 1.81, "V": 5.44}, "method": "Learned potentials made this structure. NEP89 quenched the two films, and PET-MAD relaxed them, and then, with every mass set to 25 u, melted the middle of the stack at 5000 K, held it at 3200 K for 4.5 ps, cooled it to 1400 K in 9 ps and then to 100 K, and relaxed it. r²SCAN at 500 eV (PAW, Γ point, dipole correction) then relaxed it for up to 12 steps, towards 0.12 eV/Å. Atoms tagged 0 stayed where the potentials put them, and those tagged 2 moved as one body. The undoped stacks' and crystalline oxides' values were calculated beforehand in the DFT code, with the same PAW files. A threshold shift is the vacuum step of a blank, which is the same stack with a layer of HfO₂, less this stack's.", "check_against_measurements": "This method missed its check: for six elements, differences between mean shifts were 0.32 V off, where 0.25 was allowed and predicting no change gives 0.44. That supports a large change's direction, and not its size. The other quantities are unchecked. Measured with Ti alone, in other stacks: about +0.25 V for 1 nm of its oxide (Maeng et al., Applied Physics Letters 96, 082905, 2010). No measured shift was compared for V.", "limits": "There is no silicon channel, gate metal or fixed charge, and the layer was put at the interface by hand. The potentials have no explicit long-range electrostatics. PET-MAD's energies favour large dipoles more than r²SCAN's do, so it probably exaggerates differences between layers. The slab's free faces can set its gap. The melt's height is fixed by an assumed volume for each oxide, which the added thickness mostly repeats.", "note": "This is one small glass. Its step scatters from glass to glass by 0.6 to 1.2 V, depending on the layer, so only the mean of many is a prediction. A state's shares are as the DFT code divides it among the atoms, and another division would give other shares.", "zero_of_the_shifts": "The blank only adds HfO₂ to HfO₂, which should shift nothing, yet its vacuum step lies 0.26 ± 0.05 V from that of the stack with no layer, for an unknown cause. So the zero of these shifts is unsure by about that much, and those from the blank were mostly more negative than the measured ones. This layer's mean shift is negative from the blank and positive from the stack with no layer, so the calculation doesn't show which way it moves a threshold.", "threshold_shift_of_all_cells_V": {"mean": -0.222, "standard_error": 0.061, "cells": 125, "mean_from_the_stack_with_no_layer": 0.061}, "r2SCAN": {"vacuum_step_hafnia_less_silica_eV": -1.316, "slab_gap_eV": 2.117, "highest_filled_state_shares": {"O": 0.95, "Si": 0.0, "Hf": 0.05, "Ti": 0.0, "V": 0.0}, "lowest_empty_state_shares": {"O": 0.24, "Si": 0.0, "Hf": 0.02, "Ti": 0.04, "V": 0.7}, "threshold_shift_V": -0.386, "largest_force_left_eV_per_angstrom": 0.417, "dopants": {"Ti": {"effective_coordination_number": 4.67, "oxygen_bond_angstrom": 1.898, "share_of_its_oxygens_on_Si": 0.4, "share_of_its_oxygens_on_Hf": 0.0}, "V": {"effective_coordination_number": 3.88, "oxygen_bond_angstrom": 1.727, "share_of_its_oxygens_on_Si": 0.17, "share_of_its_oxygens_on_Hf": 0.48}}, "Si_O_Si_bridges": 44, "oxygens_on_one_Si": 8, "O_O_bonds": 0}, "structure_from_the_learned_potentials": {"cell_angstrom": [10.5, 10.5, 30.0], "elements": "O O O O O Si Si Si Si O Si Si O O O O O O O O Si Si O O Si Si O O O O Si O O Si Si O O Si O O Si Si Si Si O Si O O O O O O Si Si O O O Si O O O O O Si O O O O O Si O O Hf O Hf Hf Hf Hf O O O O O O O O O O O Hf O O O O O O O O O O O O O O Hf Hf Hf O O O O O Hf Hf Hf O O O O O Hf Hf Hf Hf Hf Hf O Hf O Hf Hf O O O O O Hf Hf O O Hf O O O Ti V O O V O O O V O V O O V O O O O O O O O O V Ti O O", "tags": "011010011110010011100101011000111100001111111011100001110000000000111001221111211121211221222121121212211212212121211212122122221122111121222112111111111111111111111111111", "positions_angstrom": [[1.5, 6.109, 8.731], [0.208, 1.131, 12.018], [1.498, 8.695, 14.78], [9.453, 1.032, 5.404], [0.326, 8.243, 12.545], [4.208, 8.184, 6.409], [9.647, 2.476, 6.199], [9.629, 8.257, 11.442], [10.485, 8.739, 14.07], [3.941, 9.431, 10.855], [7.051, 3.912, 9.593], [3.072, 6.487, 8.598], [7.533, 4.379, 8.101], [1.92, 1.457, 9.881], [8.498, 3.562, 5.786], [2.8, 2.696, 7.723], [9.701, 0.8, 9.764], [0.026, 3.23, 10.494], [6.048, 6.62, 11.224], [9.347, 2.106, 7.762], [7.524, 4.675, 6.514], [9.634, 4.512, 10.906], [7.769, 8.031, 7.843], [3.56, 2.724, 13.3], [6.704, 9.218, 7.873], [0.076, 6.756, 9.041], [6.208, 8.8, 12.622], [3.265, 4.152, 5.639], [8.193, 6.123, 6.13], [9.105, 8.671, 5.603], [4.786, 3.726, 13.069], [8.072, 1.402, 12.368], [8.914, 9.686, 11.507], [9.34, 0.393, 12.504], [9.963, 10.041, 5.916], [0.976, 9.902, 5.396], [5.645, 8.907, 6.688], [2.952, 1.328, 8.588], [5.712, 0.581, 11.27], [5.254, 4.454, 14.469], [6.864, 7.354, 12.386], [4.876, 5.628, 10.791], [0.403, 1.656, 10.482], [6.76, 1.816, 11.505], [9.769, 5.566, 9.704], [2.338, 2.895, 6.167], [8.692, 10.245, 17.728], [3.697, 6.469, 10.088], [6.987, 2.301, 9.941], [3.351, 7.867, 7.762], [0.69, 3.065, 6.035], [9.98, 10.101, 7.538], [4.397, 5.188, 6.277], [5.017, 10.264, 10.015], [5.981, 9.193, 9.31], [4.254, 4.889, 12.087], [5.934, 4.643, 6.074], [2.359, 10.478, 6.011], [3.961, 5.355, 7.846], [3.424, 9.337, 5.589], [2.252, 0.192, 7.644], [2.692, 1.472, 5.417], [4.458, 0.77, 8.852], [8.807, 7.499, 6.736], [10.143, 7.243, 7.599], [4.354, 6.725, 5.662], [10.386, 8.003, 10.05], [5.573, 4.516, 9.835], [8.03, 4.319, 10.831], [9.003, 0.622, 8.319], [7.481, 0.161, 7.89], [9.708, 7.436, 14.667], [3.898, 4.968, 24.175], [5.048, 3.218, 24.6], [7.83, 8.308, 20.429], [5.543, 6.516, 18.465], [0.351, 6.906, 19.42], [0.07, 10.201, 18.741], [10.298, 3.227, 24.604], [1.428, 10.254, 20.855], [6.787, 8.48, 18.676], [9.023, 3.406, 20.505], [2.606, 3.225, 24.55], [1.564, 6.029, 14.005], [5.368, 4.969, 22.786], [9.662, 8.662, 19.658], [1.466, 2.939, 20.928], [5.367, 8.47, 22.783], [10.294, 10.226, 24.599], [2.185, 8.696, 16.942], [7.852, 10.225, 24.549], [7.894, 8.474, 22.592], [5.369, 1.472, 22.781], [6.392, 10.172, 16.46], [2.603, 10.222, 24.546], [2.068, 3.756, 17.095], [9.819, 3.48, 17.524], [2.647, 1.477, 22.591], [0.573, 4.883, 19.035], [2.645, 8.476, 22.587], [8.352, 4.964, 14.665], [5.045, 10.221, 24.596], [5.043, 6.719, 24.598], [6.154, 6.388, 16.396], [5.49, 3.252, 18.112], [1.233, 10.227, 23.073], [2.8, 1.314, 20.49], [7.896, 4.973, 22.594], [10.294, 6.723, 24.6], [4.08, 7.547, 19.278], [7.851, 6.727, 24.549], [2.297, 1.249, 15.313], [6.486, 3.221, 23.074], [7.728, 1.601, 20.465], [1.236, 3.227, 23.075], [3.94, 2.252, 19.057], [6.523, 3.201, 20.926], [7.898, 1.476, 22.593], [7.144, 10.193, 20.894], [7.855, 3.224, 24.551], [3.018, 1.597, 17.186], [3.896, 8.47, 24.172], [9.146, 8.474, 24.177], [7.732, 4.937, 20.522], [6.482, 6.721, 23.075], [9.149, 4.973, 24.178], [2.602, 6.726, 24.542], [3.901, 1.471, 24.175], [1.503, 6.972, 20.942], [0.146, 2.912, 19.489], [6.484, 10.222, 23.074], [0.117, 8.476, 22.787], [4.023, 10.259, 20.592], [8.896, 2.243, 15.225], [9.7, 10.153, 13.946], [9.062, 6.414, 20.231], [9.15, 1.476, 24.178], [2.945, 8.621, 20.502], [0.119, 1.48, 22.787], [2.647, 4.971, 22.589], [1.231, 6.725, 23.071], [6.552, 6.725, 20.843], [3.4, 10.148, 17.317], [0.117, 4.975, 22.785], [10.082, 5.712, 14.08], [8.793, 3.609, 15.987], [3.692, 7.831, 13.11], [0.611, 9.814, 16.884], [7.025, 10.205, 17.894], [4.76, 0.226, 14.084], [6.727, 1.438, 18.666], [3.345, 7.254, 15.795], [2.596, 7.318, 14.31], [4.457, 4.952, 18.114], [0.808, 4.782, 17.201], [1.466, 1.387, 18.71], [1.026, 6.554, 17.308], [3.291, 1.091, 13.936], [9.549, 1.166, 19.718], [1.601, 8.595, 18.887], [10.053, 5.034, 12.387], [6.031, 2.942, 12.401], [8.425, 7.263, 11.909], [6.69, 6.546, 13.801], [4.666, 2.433, 16.564], [0.01, 4.62, 15.538], [7.085, 3.881, 16.404], [6.579, 5.392, 15.127], [4.479, 9.467, 12.626], [6.857, 4.93, 18.772], [2.669, 0.046, 12.82]]}, "structure_after_r2SCAN": {"cell_angstrom": [10.5, 10.5, 30.0], "elements": "O O O O O Si Si Si Si O Si Si O O O O O O O O Si Si O O Si Si O O O O Si O O Si Si O O Si O O Si Si Si Si O Si O O O O O O Si Si O O O Si O O O O O Si O O O O O Si O O Hf O Hf Hf Hf Hf O O O O O O O O O O O Hf O O O O O O O O O O O O O O Hf Hf Hf O O O O O Hf Hf Hf O O O O O Hf Hf Hf Hf Hf Hf O Hf O Hf Hf O O O O O Hf Hf O O Hf O O O Ti V O O V O O O V O V O O V O O O O O O O O O V Ti O O", "tags": "011010011110010011100101011000111100001111111011100001110000000000111001221111211121211221222121121212211212212121211212122122221122111121222112111111111111111111111111111", "positions_angstrom": [[1.5, 6.109, 8.731], [0.217, 1.039, 12.025], [1.584, 8.569, 14.79], [9.453, 1.032, 5.404], [0.276, 8.149, 12.664], [4.208, 8.184, 6.409], [9.647, 2.476, 6.199], [9.576, 8.145, 11.575], [10.501, 8.691, 14.208], [3.943, 9.412, 10.869], [7.049, 3.918, 9.59], [3.072, 6.487, 8.598], [7.533, 4.379, 8.101], [1.917, 1.431, 9.883], [8.498, 3.562, 5.786], [2.8, 2.696, 7.723], [9.686, 0.757, 9.772], [0.008, 3.155, 10.541], [6.025, 6.591, 11.326], [9.347, 2.106, 7.762], [7.524, 4.675, 6.514], [9.635, 4.466, 10.861], [7.769, 8.031, 7.843], [3.455, 2.601, 13.115], [6.704, 9.218, 7.873], [0.043, 6.684, 9.036], [6.172, 8.772, 12.717], [3.265, 4.152, 5.639], [8.193, 6.123, 6.13], [9.105, 8.671, 5.603], [4.689, 3.624, 12.969], [8.087, 1.351, 12.31], [8.908, 9.599, 11.549], [9.34, 0.323, 12.526], [9.963, 10.041, 5.916], [0.976, 9.902, 5.396], [5.645, 8.907, 6.688], [2.952, 1.328, 8.588], [5.75, 0.54, 11.236], [5.079, 4.291, 14.416], [6.779, 7.285, 12.562], [4.869, 5.63, 10.796], [0.399, 1.592, 10.5], [6.772, 1.785, 11.474], [9.776, 5.397, 9.555], [2.338, 2.895, 6.167], [8.19, 9.877, 17.371], [3.719, 6.497, 10.077], [6.989, 2.306, 9.92], [3.351, 7.867, 7.762], [0.69, 3.065, 6.035], [9.98, 10.101, 7.538], [4.397, 5.188, 6.277], [5.01, 10.244, 10.014], [5.963, 9.171, 9.297], [4.19, 4.823, 12.019], [5.934, 4.643, 6.074], [2.359, 10.478, 6.011], [3.961, 5.355, 7.846], [3.424, 9.337, 5.589], [2.252, 0.192, 7.644], [2.692, 1.472, 5.417], [4.458, 0.77, 8.852], [8.807, 7.499, 6.736], [10.143, 7.243, 7.599], [4.354, 6.725, 5.662], [10.27, 7.808, 10.164], [5.586, 4.548, 9.823], [8.023, 4.318, 10.833], [9.003, 0.622, 8.319], [7.481, 0.161, 7.89], [9.718, 7.38, 14.797], [3.319, 4.552, 24.087], [4.469, 2.801, 24.512], [7.338, 7.944, 20.346], [5.025, 6.243, 18.532], [-0.186, 6.586, 19.339], [-0.487, 9.807, 18.382], [9.719, 2.811, 24.516], [0.887, 9.791, 20.844], [6.306, 8.175, 18.6], [8.529, 2.984, 20.401], [2.027, 2.809, 24.463], [1.51, 5.958, 13.983], [4.79, 4.553, 22.698], [9.066, 8.3, 19.38], [0.863, 2.532, 20.817], [4.789, 8.054, 22.696], [9.716, 9.81, 24.511], [2.067, 8.305, 17.076], [7.274, 9.808, 24.462], [7.316, 8.058, 22.504], [4.79, 1.056, 22.693], [5.74, 9.79, 16.392], [2.025, 9.806, 24.459], [1.771, 3.452, 17.301], [9.585, 3.056, 17.237], [2.068, 1.061, 22.504], [-0.18, 4.572, 18.925], [2.067, 8.06, 22.499], [8.296, 4.966, 14.53], [4.466, 9.805, 24.508], [4.464, 6.303, 24.511], [5.779, 5.976, 16.504], [5.0, 2.954, 18.618], [0.655, 9.811, 22.986], [2.171, 0.886, 20.45], [7.318, 4.557, 22.506], [9.715, 6.307, 24.512], [3.406, 7.451, 18.769], [7.273, 6.311, 24.462], [2.191, 1.207, 15.262], [5.908, 2.805, 22.986], [7.285, 1.174, 20.383], [0.658, 2.811, 22.988], [3.4, 1.885, 19.217], [5.986, 2.798, 20.734], [7.319, 1.06, 22.505], [6.653, 9.792, 20.845], [7.276, 2.808, 24.463], [2.712, 1.394, 17.212], [3.317, 8.054, 24.084], [8.567, 8.058, 24.09], [7.328, 4.562, 20.405], [5.904, 6.304, 22.987], [8.57, 4.557, 24.09], [2.023, 6.31, 24.455], [3.322, 1.054, 24.087], [0.987, 6.571, 20.83], [-0.363, 2.519, 19.289], [5.906, 9.806, 22.986], [-0.461, 8.06, 22.7], [3.46, 9.861, 20.57], [8.849, 2.147, 14.744], [9.718, 10.102, 13.978], [8.571, 6.129, 20.353], [8.571, 1.06, 24.091], [2.363, 8.269, 20.417], [-0.46, 1.063, 22.7], [2.068, 4.555, 22.502], [0.653, 6.309, 22.983], [5.953, 6.35, 20.604], [3.033, 9.942, 17.351], [-0.461, 4.559, 22.698], [9.976, 5.714, 14.018], [8.736, 3.428, 15.648], [3.706, 7.747, 13.176], [0.308, 9.269, 16.677], [6.534, 9.836, 17.746], [4.667, 0.24, 14.026], [6.253, 0.966, 18.643], [3.251, 6.993, 15.898], [2.599, 7.166, 14.352], [3.963, 4.651, 18.773], [0.5, 4.48, 17.171], [0.963, 0.967, 18.598], [0.807, 6.191, 17.374], [3.161, 1.02, 13.864], [9.022, 0.781, 19.464], [1.014, 8.32, 18.851], [10.07, 5.077, 12.298], [5.997, 2.888, 12.368], [8.373, 7.201, 12.163], [6.478, 6.502, 13.954], [4.405, 2.321, 16.878], [-0.066, 4.455, 15.439], [7.049, 3.711, 16.067], [6.394, 5.176, 15.165], [4.432, 9.382, 12.654], [6.508, 4.522, 18.635], [2.573, -0.099, 12.812]]}, "run_times": ["melt and quench of 2 cells with the learned potential PET-MAD, 64 runs (171 atoms): 2,806 to 5,474 s each on 4 vCPUs (AMD EPYC, Intel Xeon).", "r²SCAN relaxation, 127 runs (171 atoms): 115 to 875 s each on 16 vCPUs (AMD EPYC, Intel Xeon).", "HSE06 single point, 4 runs (171 atoms): 516 to 1,240 s each on 16 vCPUs (AMD EPYC, Intel Xeon)."]}